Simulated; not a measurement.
{"series": "Core levels after a step on β-Si₃N₄(0001) with 6.0 NH₂ and 6.0 NH per nm²: first a precursor of Si binds at N–H and loses Cl as HCl; and in this step NH₃ replaces the grafted group's Cl with NH₂, releasing HCl", "what_changes": "the rest of the precursor", "about": "These values are gathered from the members' own records, and the series may have further members that aren't given here. A pair of members is compared in the methods that have both. The methods disagree on it if two put it in opposite orders, each by more than any stated margin, and it's otherwise too close to tell if one is within that margin. Signs are counted likewise. A percentage is null where the mean size is within the margin. Agreement between methods doesn't show that they're right.", "quantities": [{"quantity": "Si 2p3/2 binding energy from the clean face's vacuum level, in eV", "methods_and_checks": ["Plane-wave PAW DFT in VASP 6.6.1, as the difference of total energies with and without a core hole, corrected on a surface for the hole's periodic images. Each functional takes the same structure, which r²SCAN+rVV10 in our DFT code relaxed, mostly from a learned potential's proposal. Each element's binding energies are tied to one measured line, so the functionals' agreement on their size shows little, and it's their changes between members that test them. The runs have a frozen core, and on our test molecules r²SCAN's 2p shifts of Al, Si, P and S were on average 6 to 7% larger than all-electron PySCF's, by up to 0.6 eV, and some metals' were off by as large a share or more. A small shift whose initial- and final-state parts nearly cancel can be off by a larger one. A member with unlike atoms of an element gives the sort that its note names. Unless the quantity names an element, that atom can be of another element from one member to the next, as the one that binds comes first. Outside metals each face has its own zero, its vacuum level, so a change of binding energy between faces includes that of their potentials, and spectra wouldn't show it as it stands. Members can differ in their site and coverage, and their own records have the known errors."], "members": [{"member": "SiCl₄", "note": "2p3/2 of Si in Cl2H2NSi, bonded to N and 2 Cl, and to N of the surface; its sort is unchecked against measurements", "r²SCAN": 106.44, "HSE06": 106.5, "PBEsol": 106.25}, {"member": "SiHCl₃", "note": "2p3/2 of Si in ClH3NSi, bonded to H, N and Cl, and to N of the surface; its sort is unchecked against measurements", "r²SCAN": 106.1, "HSE06": 106.15, "PBEsol": 105.96}, {"member": "Si₂Cl₆", "note": "2p3/2 of Si in Cl4H2NSi2, bonded to N, Cl and Si, and to N of the surface; its sort is unchecked against measurements", "r²SCAN": 105.76, "HSE06": 105.85, "PBEsol": 105.65}], "agreement": {"margin": 0.1, "all methods": {"on_each_member's_sign": {"agree": 3, "disagree": 0}, "on_each_pair's_order": {"agree": 3, "disagree": 0}}, "HSE06 against r²SCAN": {"on_each_member's_sign": {"agree": 3, "disagree": 0}, "on_each_pair's_order": {"agree": 3, "disagree": 0}, "mean_difference": 0.0667, "mean_absolute_difference_as_percent_of_the_mean_size": 0.1, "mean_absolute_difference_in_changes_between_members_as_percent_of_their_mean_size": 5.9}, "PBEsol against r²SCAN": {"on_each_member's_sign": {"agree": 3, "disagree": 0}, "on_each_pair's_order": {"agree": 3, "disagree": 0}, "mean_difference": -0.147, "mean_absolute_difference_as_percent_of_the_mean_size": 0.1, "mean_absolute_difference_in_changes_between_members_as_percent_of_their_mean_size": 11.8}}}, {"quantity": "Cl 2p3/2 binding energy from the clean face's vacuum level, in eV", "methods_and_checks": ["Plane-wave PAW DFT in VASP 6.6.1, as the difference of total energies with and without a core hole, corrected on a surface for the hole's periodic images. Each functional takes the same structure, which r²SCAN+rVV10 in our DFT code relaxed, mostly from a learned potential's proposal. Each element's binding energies are tied to one measured line, so the functionals' agreement on their size shows little, and it's their changes between members that test them. The runs have a frozen core, and on our test molecules r²SCAN's 2p shifts of Al, Si, P and S were on average 6 to 7% larger than all-electron PySCF's, by up to 0.6 eV, and some metals' were off by as large a share or more. A small shift whose initial- and final-state parts nearly cancel can be off by a larger one. A member with unlike atoms of an element gives the sort that its note names. Unless the quantity names an element, that atom can be of another element from one member to the next, as the one that binds comes first. Outside metals each face has its own zero, its vacuum level, so a change of binding energy between faces includes that of their potentials, and spectra wouldn't show it as it stands. Members can differ in their site and coverage, and their own records have the known errors."], "members": [{"member": "SiCl₄", "note": "2p3/2 of Cl in Cl2H2NSi, bonded to Si; its sort is unchecked against measurements", "r²SCAN": 203.86, "HSE06": 203.85, "PBEsol": 203.82}, {"member": "SiHCl₃", "note": "2p3/2 of Cl in ClH3NSi, bonded to Si; its sort is unchecked against measurements", "r²SCAN": 204.03, "HSE06": 204.02, "PBEsol": 203.99}, {"member": "Si₂Cl₆", "note": "2p3/2 of Cl in Cl4H2NSi2, bonded to Si; the mean of 1 at 203.77 and 3 at 204.32 in r²SCAN; its sort is unchecked against measurements", "r²SCAN": 204.18, "HSE06": 204.18, "PBEsol": 204.12}], "agreement": {"margin": 0.1, "all methods": {"on_each_member's_sign": {"agree": 3, "disagree": 0}, "on_each_pair's_order": {"agree": 3, "disagree": 0}}, "HSE06 against r²SCAN": {"on_each_member's_sign": {"agree": 3, "disagree": 0}, "on_each_pair's_order": {"agree": 3, "disagree": 0}, "mean_difference": -0.00667, "mean_absolute_difference_as_percent_of_the_mean_size": 0.0, "mean_absolute_difference_in_changes_between_members_as_percent_of_their_mean_size": 3.1}, "PBEsol against r²SCAN": {"on_each_member's_sign": {"agree": 3, "disagree": 0}, "on_each_pair's_order": {"agree": 3, "disagree": 0}, "mean_difference": -0.0467, "mean_absolute_difference_as_percent_of_the_mean_size": 0.0, "mean_absolute_difference_in_changes_between_members_as_percent_of_their_mean_size": 6.3}}}, {"quantity": "N 1s binding energy from the clean face's vacuum level, in eV", "methods_and_checks": ["Plane-wave PAW DFT in VASP 6.6.1, as the difference of total energies with and without a core hole, corrected on a surface for the hole's periodic images. Each functional takes the same structure, which r²SCAN+rVV10 in our DFT code relaxed, mostly from a learned potential's proposal. Each element's binding energies are tied to one measured line, so the functionals' agreement on their size shows little, and it's their changes between members that test them. The runs have a frozen core, and on our test molecules r²SCAN's 2p shifts of Al, Si, P and S were on average 6 to 7% larger than all-electron PySCF's, by up to 0.6 eV, and some metals' were off by as large a share or more. A small shift whose initial- and final-state parts nearly cancel can be off by a larger one. A member with unlike atoms of an element gives the sort that its note names. Unless the quantity names an element, that atom can be of another element from one member to the next, as the one that binds comes first. Outside metals each face has its own zero, its vacuum level, so a change of binding energy between faces includes that of their potentials, and spectra wouldn't show it as it stands. Members can differ in their site and coverage, and their own records have the known errors."], "members": [{"member": "SiCl₄", "note": "1s of N in Cl2H2NSi, bonded to 2 H and Si; its sort is unchecked against measurements", "r²SCAN": 402.63, "HSE06": 402.64, "PBEsol": 402.61}, {"member": "SiHCl₃", "note": "1s of N in ClH3NSi, bonded to 2 H and Si; its sort is unchecked against measurements", "r²SCAN": 403.39, "HSE06": 403.39, "PBEsol": 403.38}, {"member": "Si₂Cl₆", "note": "1s of N in Cl4H2NSi2, bonded to 2 H and Si; its sort is unchecked against measurements", "r²SCAN": 402.49, "HSE06": 402.49, "PBEsol": 402.48}], "agreement": {"margin": 0.1, "all methods": {"on_each_member's_sign": {"agree": 3, "disagree": 0}, "on_each_pair's_order": {"agree": 3, "disagree": 0}}, "HSE06 against r²SCAN": {"on_each_member's_sign": {"agree": 3, "disagree": 0}, "on_each_pair's_order": {"agree": 3, "disagree": 0}, "mean_difference": 0.00333, "mean_absolute_difference_as_percent_of_the_mean_size": 0.0, "mean_absolute_difference_in_changes_between_members_as_percent_of_their_mean_size": 1.1}, "PBEsol against r²SCAN": {"on_each_member's_sign": {"agree": 3, "disagree": 0}, "on_each_pair's_order": {"agree": 3, "disagree": 0}, "mean_difference": -0.0133, "mean_absolute_difference_as_percent_of_the_mean_size": 0.0, "mean_absolute_difference_in_changes_between_members_as_percent_of_their_mean_size": 1.1}}}, {"quantity": "shift from the substrate's own line, of a surface atom that the species has changed, in eV", "methods_and_checks": ["Plane-wave PAW DFT in VASP 6.6.1, as the difference of total energies with and without a core hole, corrected on a surface for the hole's periodic images. Each functional takes the same structure, which r²SCAN+rVV10 in our DFT code relaxed, mostly from a learned potential's proposal. Each element's binding energies are tied to one measured line, so the functionals' agreement on their size shows little, and it's their changes between members that test them. The runs have a frozen core, and on our test molecules r²SCAN's 2p shifts of Al, Si, P and S were on average 6 to 7% larger than all-electron PySCF's, by up to 0.6 eV, and some metals' were off by as large a share or more. A small shift whose initial- and final-state parts nearly cancel can be off by a larger one. A member with unlike atoms of an element gives the sort that its note names. Unless the quantity names an element, that atom can be of another element from one member to the next, as the one that binds comes first. Outside metals each face has its own zero, its vacuum level, so a change of binding energy between faces includes that of their potentials, and spectra wouldn't show it as it stands. Members can differ in their site and coverage, and their own records have the known errors."], "members": [{"member": "SiCl₄", "note": "1s of surface N bonded to H and Si, and to Si of the species; its sort is unchecked against measurements", "r²SCAN": 1.06, "HSE06": 1.06, "PBEsol": 0.99}, {"member": "SiHCl₃", "note": "1s of surface N bonded to H and Si, and to Si of the species; its sort is unchecked against measurements", "r²SCAN": 1.12, "HSE06": 1.13, "PBEsol": 1.06}, {"member": "Si₂Cl₆", "note": "1s of surface N bonded to H and Si, and to Si of the species; its sort is unchecked against measurements", "r²SCAN": 1.14, "HSE06": 1.15, "PBEsol": 1.07}], "agreement": {"margin": 0.1, "all methods": {"on_each_member's_sign": {"agree": 3, "disagree": 0}, "on_each_pair's_order": {"agree": 0, "disagree": 0, "too_close_to_tell": 3}}, "HSE06 against r²SCAN": {"on_each_member's_sign": {"agree": 3, "disagree": 0}, "on_each_pair's_order": {"agree": 0, "disagree": 0, "too_close_to_tell": 3}, "mean_difference": 0.00667, "mean_absolute_difference_as_percent_of_the_mean_size": 0.6, "mean_absolute_difference_in_changes_between_members_as_percent_of_their_mean_size": null}, "PBEsol against r²SCAN": {"on_each_member's_sign": {"agree": 3, "disagree": 0}, "on_each_pair's_order": {"agree": 0, "disagree": 0, "too_close_to_tell": 3}, "mean_difference": -0.0667, "mean_absolute_difference_as_percent_of_the_mean_size": 6.0, "mean_absolute_difference_in_changes_between_members_as_percent_of_their_mean_size": null}}}]}